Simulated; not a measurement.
{"formula": "AgSbTeSe", "space_group": "P4/mmm", "property": "band gap", "method": {"name": "HSE06, without phonons or spin–orbit coupling, but for the values that name the coupling", "program": "dft", "known_error": "In our tests HSE06 closed several narrow gaps, of up to 0.3 eV, and an optical one of 0.75 eV. A zero can also be false where the real crystal has a lower symmetry."}, "notes": ["The calculation keeps the crystal's symmetry, so it could miss a gap that needs orbitals or charges to order, or atoms to pair."], "values": {"band_gap_eV": 0.0, "band_gap_with_spin_orbit_eV": 0.0}, "structure": {"cell": {"a": 4.094, "c": 6.062}, "sites": [["Ag", "1a", 0, 0, 0], ["Sb", "1d", 0.5, 0.5, 0.5], ["Te", "1c", 0.5, 0.5, 0], ["Se", "1b", 0, 0, 0.5]], "relaxed_in": "r²SCAN+rVV10", "starting_structure": "a calculated one from the Materials Project"}, "ground_state": {"method": "r²SCAN+rVV10", "program": "dft", "energy_above_hull_meV_per_atom": 75, "band_gap_eV": 0.0, "band_gap_with_spin_orbit_eV": 0.0, "magnetic_order": "none"}, "notes_on_the_results": {"notes": ["When HSE06 is made self-consistent with spin–orbit coupling, there is still no gap."]}, "run_times": {"this_property": ["HSE06 single point with band energies (4 atoms, 245 k-points, bands at 15 k-points): 33 s on 16 vCPUs (Intel Xeon).", "HSE06 single point (4 atoms, 245 k-points): 16 s on 16 vCPUs (Intel Xeon).", "r²SCAN+SOC single point with band energies (4 atoms, 256 k-points, with a search for the band edges over many further k-points): 13 s on 16 vCPUs (Intel Xeon).", "HSE06+SOC single point with band energies (4 atoms, 245 k-points, bands at 4 k-points): 1.8 min on 16 vCPUs (AMD EPYC).", "r²SCAN single point, 2 runs (4 atoms): 5 s (96 k-points) and 11 s (2,016 k-points) on 4 vCPUs (Intel Xeon).", "r²SCAN single point with band energies, 3 runs (4 atoms, 490 k-points): from 7 s (bands at 19 k-points) to 16 s (bands at 209 k-points) on 4 vCPUs (Intel Xeon), summing to 31 s.", "r²SCAN single point with band energies (4 atoms, 490 k-points, bands at 646 k-points): 8 s on 16 vCPUs (Intel Xeon).", "Together these used 50 vCPU-minutes."]}}